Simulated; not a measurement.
{"formula": "Ba2YbBiO6", "space_group": "R-3", "property": "Bader charges", "method": {"name": "r²SCAN, with Bader's analysis of the density", "program": "our DFT code", "known_error": "In our tests on over 100 crystals, our DFT code's and VASP's mean charges of an element differed by 0.01 e in the median, and by about 0.3 e at most, in perchlorates, where our DFT code's match a calculation with all the electrons."}, "notes": ["A Bader charge is not an oxidation state: in a salt it's usually smaller, and in an alloy it also counts how the atoms share the space.", "Our own script averages the atoms' charges, and gives any maximum of the density on a bond between two like atoms of a non-metal or metalloid to those atoms.", "The values leave out spin–orbit coupling.", "The remaining notes are on the crystal's structure and ground state.", "r²SCAN binds trivalent Yb too weakly, by about 0.6 eV for each Yb atom beyond its usual error, and divalent YbCl₂ by 0.4, in our tests against measurement. It also puts Yb's filled 4f levels too high, which narrows the gap of a compound of divalent Yb or closes it.", "The ground state leaves out spin–orbit coupling, which may narrow or close its gap.", "Beside the open 4f shell of trivalent Ce, Eu or Yb, the gap in r²SCAN usually opens at the 4f levels, and was 4 to 8 times too narrow in our tests on five oxides.", "r²SCAN can choose the wrong magnetic order, or give one to a crystal that really has none."], "caution": "The crystal's structure or ground state is in some doubt; see the notes after the results.", "values": {"mean_charges_e": {"Ba": 1.59, "Yb": 2.14, "Bi": 2.59, "O": -1.32}, "mean_basin_volumes_Å3": {"Ba": 23.2, "Yb": 11.7, "Bi": 12.1, "O": 14.3}}, "structure": {"cell": {"a": 6.056, "c": 14.709}, "sites": [["Ba", "6c", 0, 0, 0.2504], ["Yb", "3a", 0, 0, 0], ["Bi", "3b", 0, 0, 0.5], ["O", "18f", 0.0079, 0.4654, 0.2486]], "relaxed_in": "r²SCAN", "starting_structure": "a calculated one from the Materials Project"}, "ground_state": {"method": "r²SCAN", "program": "our DFT code", "energy_above_hull_meV_per_atom": 0, "magnetic_order": "antiferromagnetic"}, "notes_on_the_results": {"notes": ["The remaining notes are on the crystal's structure and ground state.", "A further run with spin–orbit coupling ended with markedly other moments than the ground state's, which may or may not be the coupling's doing."]}, "run_times": {"this_property": ["Our DFT code, r²SCAN single point with Bader charges, with its SCF unconverged (20 atoms, 256 k-points, spin-polarised): 8.5 min on 16 vCPUs (AMD EPYC).", "Our DFT code, r²SCAN single point with Bader charges (20 atoms, 256 k-points, spin-polarised): 6.9 min on 32 vCPUs (AMD EPYC).", "Together these used 5.9 vCPU-hours."]}}